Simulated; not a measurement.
{"formula": "PbV6O11", "space_group": "C2/m", "property": "Bader charges", "method": {"name": "r²SCAN+U (U = 1 eV on V), with Bader's analysis of the density", "program": "our DFT code", "known_error": "In our tests on over 100 crystals, our DFT code's and VASP's mean charges of an element differed by 0.01 e in the median, and by about 0.3 e at most, in perchlorates, where our DFT code's match a calculation with all the electrons."}, "notes": ["Sites are numbered by element in the order of the structure's list, and are given only where an element's atoms differ by 0.05 e or more.", "A Bader charge is not an oxidation state: in a salt it's usually smaller, and in an alloy it also counts how the atoms share the space.", "Our own script averages the atoms' charges, and gives any maximum of the density on a bond between two like atoms of a non-metal or metalloid to those atoms.", "Electrons between the atoms, as in an electride, count as an atom's unless the density has a maximum there.", "The values leave out spin–orbit coupling.", "The remaining notes are on the crystal's structure and ground state.", "r²SCAN+U can choose the wrong magnetic order, or give one to a crystal that really has none.", "With a U, an order of the d orbitals can distort a crystal far more than it really does."], "caution": "The crystal's structure or ground state is in some doubt; see the notes after the results.", "values": {"mean_charges_e": {"Pb": 1.45, "V": 2.04, "O": -1.24}, "charges_of_unlike_sites_e": {"V1": 1.98, "V2": 2.18, "V3": 2.14, "V4": 2.05, "V5": 1.91, "V6": 2.02, "V7": 2.01}, "mean_basin_volumes_Å3": {"Pb": 19.8, "V": 7.6, "O": 11.6}}, "structure": {"cell": {"a": 10.124, "b": 5.8, "c": 13.184, "beta": 90.24}, "sites": [["Pb", "4i", 0.1833, 0, 0.2494], ["V", "2a", 0, 0, 0], ["V", "2c", 0, 0, 0.5], ["V", "4e", 0.25, 0.25, 0], ["V", "4f", 0.25, 0.25, 0.5], ["V", "4i", 0.1636, 0, 0.7498], ["V", "4i", 0.4954, 0, 0.8531], ["V", "4i", 0.4968, 0, 0.6468], ["O", "4i", 0.1614, 0, 0.5852], ["O", "4i", 0.1712, 0, 0.915], ["O", "4i", 0.3241, 0, 0.4204], ["O", "4i", 0.3261, 0, 0.078], ["O", "4i", 0.3461, 0, 0.7484], ["O", "8j", 0.0752, 0.2837, 0.7509], ["O", "8j", 0.0847, 0.2375, 0.4215], ["O", "8j", 0.0894, 0.242, 0.0796]], "relaxed_in": "r²SCAN+U (U = 1 eV on V)", "starting_structure": "a calculated one from the Materials Project"}, "ground_state": {"method": "r²SCAN+U", "program": "our DFT code", "energy_above_hull_meV_per_atom": 10, "magnetic_order": "ferromagnetic"}, "notes_on_the_results": {"notes": ["The remaining notes are on the crystal's structure and ground state.", "The crystal's relaxation began in space group P6_3/mmc with 36 atoms in the primitive cell, and didn't keep that symmetry.", "The crystal comes out as a metal with its U, which suits insulators: a U favours moments, and an order of charges or orbitals that would open a gap can be missed."]}, "run_times": {"this_property": ["Our DFT code, r²SCAN+U single point with Bader charges (36 atoms, 243 k-points, spin-polarised): 2.8 min on 16 vCPUs (AMD EPYC)."]}}